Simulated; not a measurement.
{"formula": "Cr2O3", "space_group": "R-3c", "property": "the electronic permittivity and Born charges in a chosen functional, on the same structure", "method": {"name": "the electrons' response, starting from the crystal as relaxed in r²SCAN+U (U = 1 eV on Cr)", "program": "our DFT code", "settings": {"functional": "hse06"}, "run_in": "HSE06", "as_run": ["Our DFT code calculated the response to a field by perturbation theory in HSE06, on the structure from r²SCAN+U, in its magnetic order."], "by_quantity": ["birefringence: HSE06, on the structure from r²SCAN+U, of the electrons alone, at long wavelengths; in size", "electronic permittivity: HSE06, on the structure from r²SCAN+U", "refractive index: HSE06, on the structure from r²SCAN+U, of the electrons alone, at long wavelengths"], "in_general": "Perturbation theory in the chosen functional, with no U, gives the electrons' response to a uniform field, with local fields and exchange and correlation. The structure and magnetic order stay the ground state's, so a difference between functionals is the electrons' alone. Against about 20 crystals' measurements, the mean permittivity in PBEsol was typically 10% high, in r²SCAN 4% high and in HSE06 2% off, more at narrow gaps. Our DFT code, or in a repeat VASP, gives the permittivity and the Born charges, and our own scripts impose the crystal's symmetry and the charges' sum rule, and take square roots for the indices."}, "structure": {"cell": {"a": 4.966, "c": 13.635}, "sites": [["Cr", "12c", 0, 0, 0.1525], ["O", "18e", 0.3057, 0, 0.25]], "relaxed_in": "r²SCAN+U (U = 1 eV on Cr)", "starting_structure": "a measured one from the Crystallography Open Database"}, "values": {"electronic_permittivity_in_HSE06": 5.23, "refractive_index_in_HSE06": 2.287, "birefringence_in_HSE06": 0.042}, "notes_on_the_results": {"notes": ["Our DFT code calculated the response to a field by perturbation theory in HSE06, on the structure from r²SCAN+U, in its magnetic order.", "Electronic permittivity ε∞, with the ions held: 5.16 in the plane of a and b and 5.36 along c, with a mean of 5.23. Well below the gap and above the vibrations, the mean gives a refractive index of 2.287, and the birefringence is 0.042, with the higher index for a field along c.", "Born charges in e, as means over directions: Cr +3.23, O −2.15 (principal values −2.90, −2.42 and −1.14)."]}, "run_times": {"this_calculation": ["Our DFT code, HSE06 single point (10 atoms, 3×3×3 k-mesh, spin-polarised): 14 s on 16 vCPUs (Intel Xeon).", "Our DFT code, HSE06 DFPT permittivity and Born charges with their ground state (10 atoms, 3×3×3 k-mesh, spin-polarised): 73 s on 16 vCPUs (Intel Xeon).", "Together these used 23 vCPU-minutes."]}}